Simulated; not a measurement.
{"formula": "Li2Ac3OsO9", "space_group": "P-3m1", "property": "electric field gradients and quadrupole couplings", "method": {"name": "r²SCAN", "program": "dft", "known_error": "These runs use the DFT code's usual PAW data, as the ground state did."}, "notes": ["The gradients are for atoms at rest. Vzz is the tensor's principal value of largest size. A coupling is the size of eQVzz/h, for the isotope's tabulated quadrupole moment Q (Stone, IAEA, INDC(NDS)-0833, 2021). A site's number counts its element's sites in the structure's order.", "Spin–orbit coupling is left out, which can move the gradients at and beside Os. In our tests it moved some heavy elements' by next to nothing, and Bi's in Bi₂Se₃ by over half.", "The gradients are those of the magnetic state, whose order, uneven filling of the orbitals or slight distortion can give a site a gradient or an asymmetry that the structure's symmetry forbids. Where it makes a site's atoms differ, the largest is given. An NQR line leaves out the hyperfine field of that order, which would split it.", "The gradient at Os depends on how its open d shell is filled, which spin–orbit coupling, left out here, can change. In our tests on four salts of Fe with nearly degenerate d orbitals, the splittings were mostly 1.6 to 3 times too large.", "The remaining notes are on the crystal's structure and ground state.", "Without a U, r²SCAN can turn an insulating oxide or halide with moments into a metal.", "The magnetic orders were compared without spin–orbit coupling, which is strong on Os, and can change which is lowest.", "r²SCAN can give a metal moments that are too large, or that the real one lacks, and can choose the wrong order."], "caution": "Some of these results are doubtful; see the notes after them.", "structure": {"cell": {"a": 5.61, "c": 6.922}, "sites": [["Li", "2d", "1/3", "2/3", 0.166], ["Ac", "1a", 0, 0, 0], ["Ac", "2d", "1/3", "2/3", 0.7288], ["Os", "1b", 0, 0, 0.5], ["O", "3e", 0.5, 0, 0], ["O", "6i", 0.157, 0.843, 0.3404]], "relaxed_in": "r²SCAN", "starting_structure": "a calculated one from the Alexandria database"}, "values": {"sites": {"Li": {"Vzz_1e21_V_per_m2": 0.02}, "Ac1": {"Vzz_1e21_V_per_m2": 26.1, "asymmetry": 0.0}, "Ac2": {"Vzz_1e21_V_per_m2": -11.2, "asymmetry": 0.0}, "Os": {"Vzz_1e21_V_per_m2": -2.05, "asymmetry": 0.0, "Vzz_axis": "along c", "isotope": "189Os", "quadrupole_coupling_size_MHz": 42.6, "highest_NQR_line_MHz": 21.3}, "O1": {"Vzz_1e21_V_per_m2": -2.51, "asymmetry": 0.89, "isotope": "17O", "quadrupole_coupling_size_MHz": 1.55, "highest_NQR_line_MHz": 0.418}, "O2": {"Vzz_1e21_V_per_m2": 1.75, "asymmetry": 0.28, "isotope": "17O", "quadrupole_coupling_size_MHz": 1.09, "highest_NQR_line_MHz": 0.321}}}, "ground_state": {"method": "r²SCAN", "program": "dft", "energy_above_hull_meV_per_atom": 47, "magnetic_order": "ferromagnetic"}, "notes_on_the_results": {"notes": ["At Os, a coarser mesh of k-points changes the gradient by 8%.", "By Löwdin's projections in the DFT code, Os's d orbitals hold 5.52 electrons, and dxy + dx²−y² − (dxz + dyz)/2 − dz² is +0.01, with z along the axis of Vzz. These counts move charge from anions to cations, so they compare only between sites with like neighbours, and to about 0.03 electron. A positive imbalance makes Vzz more positive, but uneven p orbitals, which aren't counted, often outweigh it.", "At Li, Ac1, Ac2, O1 and O2, a coarser mesh of k-points may change the gradient by up to a quarter, or by 0.04 × 10²¹ V/m² where it is small.", "We haven't compared a gradient at Ac1, Ac2 and Os with measurement, so the known error doesn't cover it.", "At Li the asymmetry comes out as 0.00, and 7Li's coupling and highest NQR line as 0.018 and 0.009 MHz. Only Vzz is given as a value, and it shows only that the gradient is near zero, since in a metal so small a one may be mostly the k-mesh's noise.", "Where the asymmetry is near 1, Vzz's sign and axis say little.", "The remaining notes are on the crystal's structure and ground state.", "The Os ions lie on a symmetry axis and, by a rough count from the net moment, may have their d level partly filled. Uniform strains that split it led to no clearly lower state, but no run started from a Jahn–Teller distortion that alternates from ion to ion. So r²SCAN could have missed a gap that needs such a distortion, or an order of the orbitals or charges."]}, "run_times": {"this_property": ["r²SCAN single point with electric field gradients (15 atoms, 1,152 k-points, spin-polarised): 1.7 min on 16 vCPUs (Intel Xeon).", "r²SCAN single point with electric field gradients on a coarser k-mesh as a check (15 atoms, 525 k-points, spin-polarised): 2.2 min on 4 vCPUs (Intel Xeon).", "r²SCAN single point (15 atoms, 1,152 k-points, spin-polarised): 2.1 min on 16 vCPUs (Intel Xeon).", "Together these used 70 vCPU-minutes."]}}